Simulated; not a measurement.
{"formula": "BaNb2O3(PO4)2", "space_group": "R-3c", "property": "electronic permittivity and Born charges", "method": {"name": "HSE06 perturbation theory, with the ions held, on the structure from r²SCAN", "program": "dft", "known_error": "In our tests of HSE06 on 19 crystals without moments, the electronic permittivity was typically 2% from the measured one, and at worst 35% too low."}, "notes": ["The indices and the reflectance, at normal incidence, hold well below the gap and above the vibrations, and the polarisability is by Clausius and Mossotti's relation. A single permittivity is a mean over directions, and the single index and the reflectance follow from the mean electronic permittivity. The principal indices are listed lowest first, and the birefringence is their spread.", "Tensors have x along a and y in the plane of a and b, and a Born tensor is that of the atom at its site's listed position, with a row for each direction of the field. An element's sites are numbered in the structure's order.", "The structure's stability wasn't tested in HSE06.", "The remaining notes are on the crystal's structure and ground state.", "In a wide-gap oxide of Ti, V, Nb, Ta, Mo or W, the gap in r²SCAN is typically 0 to 15% below the measured edge of absorption, by our tests."], "values": {"electronic_permittivity": 3.56, "refractive_index": 1.89, "principal_refractive_indices": [1.837, 1.912, 1.912], "birefringence": 0.075, "reflectance_below_the_gap": 0.094, "electronic_polarisability_Å3_per_formula_unit": 24.3, "electronic_permittivity_tensor": [[3.65, 0, 0], [0, 3.65, 0], [0, 0, 3.37]], "born_charges_e": [{"site": "Ba", "mean": 2.87, "tensor": [[2.58, -0.03, 0], [0.03, 2.58, 0], [0, 0, 3.45]]}, {"site": "Nb", "mean": 7.24, "tensor": [[7.82, -1.59, 0], [1.59, 7.82, 0], [0, 0, 6.07]]}, {"site": "P", "mean": 4.31, "tensor": [[4.41, -0.64, 0], [0.64, 4.41, 0], [0, 0, 4.12]]}, {"site": "O1", "mean": -1.87, "tensor": [[-1.55, 0.08, 0], [-0.08, -1.55, 0], [0, 0, -2.52]]}, {"site": "O2", "mean": -2.8, "tensor": [[-1.25, 0, 0], [0, -5.19, -2.97], [0, -1.56, -1.98]]}, {"site": "O3", "mean": -2.3, "tensor": [[-2.93, -1.12, 1.21], [-1.02, -1.84, 0.63], [0.92, 0.48, -2.14]]}]}, "structure": {"cell": {"a": 5.089, "c": 59.069}, "sites": [["Ba", "6b", 0, 0, 0], ["Nb", "12c", 0, 0, 0.0656], ["P", "12c", 0, 0, 0.2009], ["O", "12c", 0, 0, 0.1754], ["O", "18e", 0.3856, 0, 0.25], ["O", "36f", 0.0138, 0.4339, 0.3765]], "relaxed_in": "r²SCAN", "starting_structure": "a calculated one from the Materials Cloud three-dimensional crystals database, as copied in the data set Massive Atomic Diversity"}, "ground_state": {"method": "r²SCAN", "program": "dft", "energy_above_hull_meV_per_atom": 0, "magnetic_order": "none"}, "run_times": {"this_property": ["HSE06 single point (32 atoms, 16 k-points): 40 s on 16 vCPUs (Intel Xeon).", "HSE06 DFPT permittivity and Born charges with their ground state (32 atoms, 16 k-points): 10 min on 32 vCPUs (AMD EPYC).", "Together these used 5.7 vCPU-hours."]}}